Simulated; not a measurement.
{"formula": "Na3AsBr6", "space_group": "P2_1/c", "property": "refractive index and optical absorption", "method": {"name": "r²SCAN+rVV10 by independent particles, moved to HSE06's gap, without excitons, local fields, phonons or spin–orbit coupling", "program": "dft", "known_error": "In our tests on 54 crystals with direct gaps over 1.2 eV, it missed the refractive index measured below the gap by 3% on average, while Abbe numbers were about a quarter too high, and absorption near the edge was often only half the measured."}, "notes": ["The onsets share the error of HSE06's gap. In our tests on 150 semiconductors to which it gave 1 to 4 eV, HSE06 missed the measured gap by 0.3 eV on average, and was up to about 1 eV too narrow in ionic ones.", "Coordinates of k are in the reciprocal axes of the conventional cell.", "The remaining notes are on the crystal's structure and ground state.", "The gap of a halide in r²SCAN+rVV10 is typically 25 to 35% too narrow, by our tests."], "caution": "Some of these results are doubtful; see the notes after them.", "values": {"refractive_index_at_long_wavelengths": 2.09, "electronic_permittivity": 4.39, "refractive_index_at_589_nm": 2.21, "refractive_index_at_589_nm_by_polarisation": {"at 5° from a": 2.2, "along b": 2.22, "nearly perpendicular to the ab plane": 2.22}, "birefringence_at_long_wavelengths": 0.014, "birefringence_at_589_nm": 0.022, "abbe_number": 12, "onset_of_direct_absorption_at_1_per_μm_eV": 3.85, "onset_above_band_gap_eV": 0.12, "onset_of_direct_absorption_at_10_per_μm_eV": 3.9, "direct_absorption_at_589_nm_per_μm": 0, "efficiency_of_an_ideal_solar_cell_0.5_μm_thick_by_direct_absorption_percent": 0.2}, "structure": {"cell": {"a": 6.944, "b": 7.539, "c": 12.434, "beta": 123.35}, "sites": [["Na", "2a", 0, 0, 0], ["Na", "4e", 0.2045, 0.0996, 0.7453], ["As", "2d", 0.5, 0, 0.5], ["Br", "4e", 0.1193, 0.1749, 0.4317], ["Br", "4e", 0.2661, 0.6975, 0.4272], ["Br", "4e", 0.4096, 0.0501, 0.2639]], "relaxed_in": "r²SCAN+rVV10", "starting_structure": "a calculated one from the Alexandria database"}, "ground_state": {"method": "r²SCAN+rVV10", "program": "dft", "energy_above_hull_meV_per_atom": 43, "magnetic_order": "none"}, "notes_on_the_results": {"notes": ["Every transition is moved up by 0.54 eV, which makes the least direct gap 3.85 eV, as in HSE06. The band gap in HSE06 is 3.73 eV, and without phonons nothing is absorbed between the two.", "The transition across r²SCAN+rVV10's least direct gap, at the zone-boundary point k = (0.5, 0, 0), is weak: its Kane energy 2|p|²/m is 0.41 eV, as a mean over polarisations. The first transition at that point whose mean Kane energy is 1 eV or more lies 0.08 eV higher. But absorption is strong just above that gap, so the transition across the least direct gap doesn't describe the edge.", "Up to 11 eV, the mean ε₂, smoothed by 0.1 eV, has peaks of 9.5 at 4.2 eV, 9.5 at 5.4 eV and 5.0 at 9.7 eV.", "Spin–orbit coupling, which is left out, narrows the band gap by 0.07 eV, and may move the onsets by as much."]}, "run_times": {"this_property": ["HSE06 single point with band energies (20 atoms, 12 k-points, bands at 8 k-points): 30 s on 16 vCPUs (Intel Xeon).", "r²SCAN+rVV10 single point with independent-particle optics (20 atoms, 36 k-points, 18-point k-mesh for the optics, 181 bands, k·p interpolation between the k-points): 34 s on 16 vCPUs (Intel Xeon).", "r²SCAN+rVV10 single point with independent-particle optics (20 atoms, 36 k-points, 1 k-point for the optics, 42 empty bands): 19 s on 16 vCPUs (Intel Xeon).", "Together these used 22 vCPU-minutes."]}}